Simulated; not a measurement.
{"formula": "Sr6ZnRu2O12", "space_group": "C2/m", "property": "band gap", "method": {"name": "HSE06, without phonons or spin–orbit coupling", "program": "dft", "known_error": "In our one test on a magnet of a 4d or 5d metal HSE06's gap was about 2 eV wider than the measured one, and in 44 magnetic insulators of 3d metals it missed by 0.7 eV on average."}, "notes": ["Whether the gap is direct is left open, since the calculated cell is nearly 3 copies of a smaller one, whose bands it folds together.", "Excitations within a partly filled d shell can absorb light far below this gap.", "The remaining notes are on the crystal's structure and ground state.", "r²SCAN can choose the wrong magnetic order, or give one to a crystal that really has none."], "caution": "The crystal's structure or ground state is in some doubt; see the notes after the results.", "structure": {"cell": {"a": 16.658, "b": 5.558, "c": 6.867, "beta": 113.82}, "sites": [["Sr", "4i", 0.1126, 0, 0.7093], ["Sr", "4i", 0.2079, 0, 0.2901], ["Sr", "4i", 0.4516, 0, 0.7136], ["Zn", "2a", 0, 0, 0], ["Ru", "4i", 0.3331, 0, 0.0012], ["O", "4e", 0.25, 0.25, 0], ["O", "4i", 0.0559, 0, 0.3294], ["O", "4i", 0.2799, 0, 0.6825], ["O", "4i", 0.385, 0, 0.3173], ["O", "8j", 0.0872, 0.2609, 0]], "relaxed_in": "r²SCAN", "starting_structure": "a calculated one from the Materials Project"}, "values": {"band_gap_eV": 2.52, "gap_type": null, "least_direct_gap_eV": null}, "ground_state": {"method": "r²SCAN", "program": "dft", "energy_above_hull_meV_per_atom": 0, "band_gap_eV": 1.48, "magnetic_order": "antiferromagnetic"}, "notes_on_the_results": {"notes": ["The remaining notes are on the crystal's structure and ground state.", "The ground state leaves out spin–orbit coupling, which is strong on Ru, and can change or remove the moments, and with them the order and any gap."]}, "run_times": {"this_property": ["HSE06 single point with band energies (21 atoms, 36 k-points, bands at 5 k-points, spin-polarised): 2.0 min on 16 vCPUs (AMD EPYC)."]}}